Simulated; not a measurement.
{"formula": "Ni5O8", "space_group": "R-3m", "property": "infrared spectrum", "method": {"name": "r²SCAN+U (U = 2.4 eV on Ni), from the harmonic vibrations at Γ and the Born charges, with those charges from Berry phases, and with the electronic permittivity in HSE06", "program": "dft", "known_error": "In our tests of r²SCAN on 200 measured infrared and Raman lines of 41 crystals, half of the frequencies were within 1.6% and nine in ten within 7%, soft ones worst, but no intensity was compared with a measurement; none of those tests was on a magnet."}, "notes": ["In our tests HSE06's electronic permittivity was 5% below the measured one in MnO, and 7 to 25% below PBEsol+U's in four oxides.", "By symmetry, the optical modes are 3A1g + 4Eg, seen in Raman spectra alone; 6A2u + 8Eu, seen in infrared spectra alone; and 2A1u + A2g, seen in neither.", "Only a few kinds of bond are examined in naming a mode's motion, so it may also stretch others.", "The lines are at their harmonic, transverse frequencies. Stability away from Γ wasn't calculated. Intensities are areas, averaged over directions and for a mole of the formula as it's written. A relative one has the largest as 100, and is null where symmetry forbids the line. Brackets give the direction of the field that is absorbed. Only the main shares of the kinetic energy are given.", "The remaining notes are on the crystal's structure and ground state.", "In our tests on oxides of divalent Mn or Ni, the gap in r²SCAN with a U was mostly too narrow, by up to 1.8 eV.", "r²SCAN+U can choose the wrong magnetic order, or give one to a crystal that really has none."], "values": {"infrared_active_lines": 14, "strongest_line_cm-1": 559, "its_intensity_km_per_mol": 2331, "total_intensity_km_per_mol": 7119, "highest_polar_longitudinal_frequency_cm-1": 677, "lines": [{"frequency_cm-1": 181, "symmetry": "A2u (∥ c)", "relative_intensity": 0, "raman_active": false, "kinetic_energy": "Ni 94%"}, {"frequency_cm-1": 185, "symmetry": "Eu (⊥ c)", "relative_intensity": 2, "raman_active": false, "kinetic_energy": "Ni 89%"}, {"frequency_cm-1": 262, "symmetry": "Eu (⊥ c)", "relative_intensity": 1, "raman_active": false, "kinetic_energy": "Ni 92%"}, {"frequency_cm-1": 264, "symmetry": "A1u", "relative_intensity": null, "raman_active": false, "kinetic_energy": "Ni 67%, O 33%"}, {"frequency_cm-1": 286, "symmetry": "A2u (∥ c)", "relative_intensity": 8, "raman_active": false, "kinetic_energy": "Ni 92%"}, {"frequency_cm-1": 294, "symmetry": "Eu (⊥ c)", "relative_intensity": 0, "raman_active": false, "kinetic_energy": "Ni 75%, O 25%"}, {"frequency_cm-1": 396, "symmetry": "Eu (⊥ c)", "relative_intensity": 11, "raman_active": false, "kinetic_energy": "Ni 82%, O 18%"}, {"frequency_cm-1": 404, "symmetry": "Eg", "relative_intensity": null, "raman_active": true, "kinetic_energy": "O 100%", "motion": "stretches Ni–O"}, {"frequency_cm-1": 452, "symmetry": "A2u (∥ c)", "relative_intensity": 3, "raman_active": false, "kinetic_energy": "Ni 76%, O 24%"}, {"frequency_cm-1": 455, "symmetry": "A1g", "relative_intensity": null, "raman_active": true, "kinetic_energy": "O 100%"}, {"frequency_cm-1": 469, "symmetry": "Eg", "relative_intensity": null, "raman_active": true, "kinetic_energy": "O 100%"}, {"frequency_cm-1": 502, "symmetry": "A2g", "relative_intensity": null, "raman_active": false, "kinetic_energy": "O 100%"}, {"frequency_cm-1": 515, "symmetry": "Eg", "relative_intensity": null, "raman_active": true, "kinetic_energy": "O 100%"}, {"frequency_cm-1": 535, "symmetry": "Eu (⊥ c)", "relative_intensity": 74, "raman_active": false, "kinetic_energy": "O 79%, Ni 21%", "motion": "stretches Ni–O"}, {"frequency_cm-1": 552, "symmetry": "Eu (⊥ c)", "relative_intensity": 72, "raman_active": false, "kinetic_energy": "O 82%, Ni 18%", "motion": "stretches Ni–O"}, {"frequency_cm-1": 559, "symmetry": "Eu (⊥ c)", "relative_intensity": 100, "raman_active": false, "kinetic_energy": "O 80%, Ni 20%", "motion": "stretches Ni–O"}, {"frequency_cm-1": 559, "symmetry": "A1u", "relative_intensity": null, "raman_active": false, "kinetic_energy": "O 67%, Ni 33%", "motion": "stretches Ni–O"}, {"frequency_cm-1": 577, "symmetry": "A2u (∥ c)", "relative_intensity": 8, "raman_active": false, "kinetic_energy": "O 79%, Ni 21%", "motion": "stretches Ni–O"}, {"frequency_cm-1": 583, "symmetry": "Eg", "relative_intensity": null, "raman_active": true, "kinetic_energy": "O 100%"}, {"frequency_cm-1": 594, "symmetry": "A1g", "relative_intensity": null, "raman_active": true, "kinetic_energy": "O 100%"}, {"frequency_cm-1": 614, "symmetry": "A2u (∥ c)", "relative_intensity": 2, "raman_active": false, "kinetic_energy": "O 89%"}, {"frequency_cm-1": 624, "symmetry": "A1g", "relative_intensity": null, "raman_active": true, "kinetic_energy": "O 100%", "motion": "stretches Ni–O"}, {"frequency_cm-1": 639, "symmetry": "Eu (⊥ c)", "relative_intensity": 17, "raman_active": false, "kinetic_energy": "O 65%, Ni 35%", "motion": "stretches Ni–O"}, {"frequency_cm-1": 660, "symmetry": "A2u (∥ c)", "relative_intensity": 7, "raman_active": false, "kinetic_energy": "O 64%, Ni 36%"}]}, "structure": {"cell": {"a": 5.65, "c": 14.461}, "sites": [["Ni", "3a", 0, 0, 0], ["Ni", "3b", 0, 0, 0.5], ["Ni", "9d", 0.5, 0, 0.5], ["O", "6c", 0, 0, 0.2322], ["O", "18h", 0.1537, 0.8463, 0.0973]], "relaxed_in": "r²SCAN+U (U = 2.4 eV on Ni)", "starting_structure": "a calculated one, made by putting other elements into a structure from the Materials Project or the Crystallography Open Database and relaxing it with the learned potential PET-OMat"}, "ground_state": {"method": "r²SCAN+U", "program": "dft", "energy_above_hull_meV_per_atom": 59, "magnetic_order": "ferrimagnetic"}, "notes_on_the_results": {"notes": ["The Born charges, as means over directions and each element's atoms, are 2.54 for Ni and −1.59 for O. A line's dipole needn't follow from the mean Born charges, since their principal values run from 0.63 to 5.49 for Ni and from −2.69 to −0.21 for O.", "The remaining notes are on the crystal's structure and ground state.", "Its opposed Ni moments are equal, as in an antiferromagnet, and it counts as ferrimagnetic only because no symmetry relates their sites."]}, "run_times": {"this_property": ["r²SCAN+U finite-difference Γ-point phonons with their ground state (13 atoms, 6×6×6 k-mesh, spin-polarised): 5.6 min on 16 vCPUs (AMD EPYC).", "r²SCAN+U single point with Berry-phase polarisation, 10 runs (13 atoms, 7×7×7 k-mesh, spin-polarised): 41 s to 2.4 min each on 16 vCPUs (AMD EPYC), summing to 14 min.", "r²SCAN+U single point with Berry-phase polarisation (13 atoms, 7×7×7 k-mesh, spin-polarised): 15 s on one H100 GPU.", "HSE06 single point (13 atoms, 4×4×4 k-mesh, spin-polarised): 22 s on 16 vCPUs (AMD EPYC).", "HSE06 DFPT permittivity and Born charges with their ground state (13 atoms, 4×4×4 k-mesh, 6×6×6 k-mesh for the field's response in a reduced basis, 3×3×3 k-mesh for the exact exchange in that response, spin-polarised): 16 min on 32 vCPUs (AMD EPYC).", "Together these used 14 vCPU-hours and 15 s of an H100."]}}